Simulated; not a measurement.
{"formula": "Ag2HgSiTeS3", "space_group": "Cm", "property": "surface energy and band edges", "of": {"face": "(1 1 0)", "terminations": ["half a plane of Hg, with Te at 0.75 Å beneath it as cut", "half a plane of Hg, with S at 0.99 Å beneath it as cut"]}, "method": {"name": "r²SCAN+rVV10 on a slab, with HSE06 for the band edges that are marked so", "program": "dft", "known_error": "We haven't tested such a face's values against measurement."}, "notes": ["The cut leaves half of one plane on each side, and a face that ends in a whole plane can have very different values.", "The cut breaks 4.1 Hg–S (2.62 to 2.66 Å), 2.7 Ag–S (2.51 Å), 2.7 Ag–Te (2.85 Å) and 1.4 Hg–Te (2.72 Å) bonds per nm², for the two new faces together.", "The slab's two sides differ, so its energy and stress are their means, and any pair of numbers is in the order of the terminations.", "The slab is bare and stoichiometric. A learned potential (PET-OMat) chose its cut and starting positions, from which r²SCAN+rVV10 relaxed it, with its middle held. A reconstruction may have been missed.", "The values leave out spin–orbit coupling.", "The remaining notes are on the crystal's structure and ground state.", "r²SCAN+rVV10 puts Cu's and Ag's filled d levels too high, so such a compound's gap is typically 0.6 to 1.1 eV too narrow, and can close."], "caution": "Some of these results are doubtful; see the notes after them.", "structure": {"cell": {"a": 8.231, "b": 7.89, "c": 7.065, "beta": 124.13}, "sites": [["Ag", "4b", 0, 0.2003, 0], ["Hg", "2a", 0.4474, 0, 0.4881], ["Si", "2a", 0.9356, 0, 0.4558], ["Te", "2a", 0.3026, 0, 0.7521], ["S", "2a", 0.8252, 0, 0.6646], ["S", "4b", 0.3562, 0.2822, 0.2413]], "relaxed_in": "r²SCAN+rVV10", "starting_structure": "a calculated one from the Open Quantum Materials Database", "slab": {"atoms": 64, "thickness_A": 20.6, "surface_cell": {"a": 7.07, "b": 10.71, "gamma": 103.2}}}, "values": {"mean_surface_energy_J_per_m2": 0.42, "ionisation_energy_eV": null, "electron_affinity_eV": null, "mean_tensile_surface_stress_averaged_over_directions_N_per_m": 0.2, "outer_atoms_move_out_from_slab_middle_A": [{"Hg": -1.02}, {"Hg": -1.2}]}, "ground_state": {"method": "r²SCAN+rVV10", "program": "dft", "energy_above_hull_meV_per_atom": 68, "magnetic_order": "none"}, "notes_on_the_results": {"notes": ["Once relaxed, the slab seems to have an electric field inside, which tilts its levels from one face to the other. So its levels are unreliable, and aren't given as values.", "Relaxing moves Hg atoms by up to 1.4 Å, so the values are of a face that has rearranged, and may no longer end as it was cut."]}, "run_times": {"this_property": ["The learned potential PET-OMat, first guess at the structure, which DFT may not use (8 atoms): 9 s on 4 vCPUs (Intel Xeon).", "The learned potential PET-OMat, screening and relaxations of candidate slabs, 4 runs (at most 128 atoms): from 98 s (1 face) to 5.9 min (13 faces) on 16 vCPUs, summing to 11 min.", "r²SCAN+rVV10 single point, 21 runs: from 16 s (16 atoms, 84 k-points) to 5.9 min (96 atoms, 30 k-points, cell with vacuum) on 16 vCPUs (AMD EPYC), summing to 36 min.", "r²SCAN+rVV10 single point, 3 runs: from 19 s (8 atoms, 150 k-points) to 45 s (16 atoms, 84 k-points) on 4 vCPUs, summing to 91 s.", "r²SCAN+rVV10 relaxation in a fixed cell, 3 runs (12 k-points, cell with vacuum): from 2.2 min (48 atoms, 10 steps) to 3.7 min (64 atoms, 9 steps) on 16 vCPUs (AMD EPYC), summing to 8.2 min.", "r²SCAN+rVV10 single point with band energies (64 atoms, 12 k-points, bands at 17 k-points, cell with vacuum): 2.1 min on 16 vCPUs (AMD EPYC).", "r²SCAN+rVV10 single point with band energies, 2 runs (8 atoms, bands at 1 k-point): 9 s (75 k-points) and 12 s (100 k-points) on 4 vCPUs (AMD EPYC).", "HSE06 single point with band energies (8 atoms, 75 k-points, bands at 3 k-points): 24 s on 16 vCPUs (AMD EPYC).", "HSE06 single point (48 atoms, 6 k-points, cell with vacuum): 2.7 min on 16 vCPUs (AMD EPYC).", "Together these used 16 vCPU-hours.", "These runs were for 6 cuts of its faces together."]}}